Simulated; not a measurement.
{"series": "Knocking O, kicked with any ligands of its own, off anatase TiO₂, along the normal", "what_changes": "the face and its ending, and with them the slab", "about": "These values are gathered from the members' own records, and the series may have further members that aren't given here. A pair of members is compared in the methods that have both. The methods disagree on it if two put it in opposite orders, each by more than any stated margin, and it's otherwise too close to tell if one is within that margin. Signs are counted likewise. A percentage is null where the mean size is within the margin. Agreement between methods doesn't show that they're right.", "quantities": [{"quantity": "the least kick that takes it off, in eV", "methods_and_checks": ["Molecular dynamics in r²SCAN in VASP, on few k-points, with each threshold found to within 3%. Where surfaces are compared, each has one site, chosen for its few bonds to the host, and beside a foreign atom if any is. It needn't be the easiest site. A group's atoms all get the same velocity, and the threshold for a recoil of just one of them could be quite different. A sample was searched again in other functionals. Three thresholds in r²SCAN were checked against electron-beam damage. A threshold's largest part is the energy to free an atom, which was checked by 24 elements' cohesive energies, without zero-point or spin–orbit terms. In r²SCAN those are a mean of 0.36 eV (6%) off, and the differences between elements 0.51 eV (25%), of which 94% have the right sign. The three thresholds meet the marks that were set beforehand, and those differences miss theirs, of 20%. Neither check has a surface of this sort, so it's unchecked."], "members": [{"member": "bare anatase TiO₂(001): O from atom 99, with 2 bonds to Ti", "r²SCAN": 9.92}, {"member": "bare anatase TiO₂(101): O from atom 138, with 2 bonds to Ti", "r²SCAN": 9.69}, {"member": "fluorinated anatase TiO₂(001), with 4.7 terminal F per nm²: O from atom 102, with 2 bonds to Ti", "r²SCAN": 10.2}, {"member": "fluorinated anatase TiO₂(101), with 5.2 terminal F and 5.2 bridging F per nm²: O from atom 132, with 3 bonds to Ti", "r²SCAN": 11.3}, {"member": "hydroxylated anatase TiO₂(001), with 4.7 terminal OH per nm²: OH from atom 122, with 1 bond to Ti", "r²SCAN": 5.6}]}, {"quantity": "the frozen removal energy, in eV", "methods_and_checks": ["In VASP, on few k-points. The energy to take the kicked atoms far away with every atom frozen, theirs and the slab's, as single points on the r²SCAN structure. The slab and the free atoms are each neutral, and each the lowest that a few starting spins led to. The other methods start from r²SCAN's electronic states, and only rVV10 has long-range dispersion. Nothing relaxes, so it's more than a desorption energy. It can't be measured."], "members": [{"member": "bare anatase TiO₂(001): O from atom 99, with 2 bonds to Ti", "r²SCAN": 8.67, "r²SCAN+rVV10": 8.76, "PBEsol": 9.05, "RPBE": 8.22, "HSE06": 8.13}, {"member": "bare anatase TiO₂(101): O from atom 138, with 2 bonds to Ti", "r²SCAN": 8.51, "r²SCAN+rVV10": 8.6, "PBEsol": 8.99, "RPBE": 8.06, "HSE06": 8.02}, {"member": "fluorinated anatase TiO₂(001), with 4.7 terminal F per nm²: O from atom 102, with 2 bonds to Ti", "r²SCAN": 8.85, "r²SCAN+rVV10": 8.94, "PBEsol": 9.29, "RPBE": 8.34, "HSE06": 8.33}, {"member": "fluorinated anatase TiO₂(101), with 5.2 terminal F and 5.2 bridging F per nm²: O from atom 132, with 3 bonds to Ti", "r²SCAN": 8.56, "r²SCAN+rVV10": 8.68, "PBEsol": 8.89, "RPBE": 7.8, "HSE06": 8.23}, {"member": "hydroxylated anatase TiO₂(001), with 4.7 terminal OH per nm²: OH from atom 122, with 1 bond to Ti", "r²SCAN": 5.19, "r²SCAN+rVV10": 5.28, "PBEsol": 5.58, "RPBE": 4.82, "HSE06": 4.89}], "agreement": {"margin": 0.1, "all methods": {"on_each_member's_sign": {"agree": 5, "disagree": 0}, "on_each_pair's_order": {"agree": 6, "disagree": 1, "too_close_to_tell": 3}}, "r²SCAN+rVV10 against r²SCAN": {"on_each_member's_sign": {"agree": 5, "disagree": 0}, "on_each_pair's_order": {"agree": 8, "disagree": 0, "too_close_to_tell": 2}, "mean_difference": 0.096, "mean_absolute_difference_as_percent_of_the_mean_size": 1.2, "mean_absolute_difference_in_changes_between_members_as_percent_of_their_mean_size": 0.8}, "PBEsol against r²SCAN": {"on_each_member's_sign": {"agree": 5, "disagree": 0}, "on_each_pair's_order": {"agree": 8, "disagree": 0, "too_close_to_tell": 2}, "mean_difference": 0.404, "mean_absolute_difference_as_percent_of_the_mean_size": 5.1, "mean_absolute_difference_in_changes_between_members_as_percent_of_their_mean_size": 4.8}, "RPBE against r²SCAN": {"on_each_member's_sign": {"agree": 5, "disagree": 0}, "on_each_pair's_order": {"agree": 9, "disagree": 0, "too_close_to_tell": 1}, "mean_difference": -0.508, "mean_absolute_difference_as_percent_of_the_mean_size": 6.4, "mean_absolute_difference_in_changes_between_members_as_percent_of_their_mean_size": 11.2}, "HSE06 against r²SCAN": {"on_each_member's_sign": {"agree": 5, "disagree": 0}, "on_each_pair's_order": {"agree": 7, "disagree": 0, "too_close_to_tell": 3}, "mean_difference": -0.436, "mean_absolute_difference_as_percent_of_the_mean_size": 5.5, "mean_absolute_difference_in_changes_between_members_as_percent_of_their_mean_size": 9.0}}}]}